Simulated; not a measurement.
{"formula": "La4N2Se3", "space_group": "C2/c", "property": "phonon spectrum", "method": {"name": "harmonic phonons by finite displacements in r²SCAN+rVV10", "program": "The DFT code for the forces and phonopy 4.13 for the interpolation, with our own scripts for the force constants and sums", "known_error": "In our tests of r²SCAN on insulators without moments, the highest optical frequency at Γ, without any longitudinal shift, was typically 1.3% from the measured one (91 crystals) and the entropy at 298 K 1.2% (62), with nine in ten within about 6 and 4%, but one soft polar mode was 30% too low."}, "notes": ["The force constants are from frozen waves at 6 distinct wavevectors, on a superlattice that is at least 13 Å across.", "The LO–TO splitting is from Born charges and ε∞ found by perturbation theory with r²SCAN.", "The optical frequencies at Γ are without the shift of the longitudinal modes.", "The sums over the modes are given whether or not the crystal survives to each temperature, and leave out anharmonicity and thermal expansion.", "An instability between the calculated wavevectors could be missed, as could a weak one to a uniform strain.", "The Debye temperature is that of a Debye spectrum with the same mean frequency, and can lie far from the usual one, which rests on the sound waves.", "The dispersion's lines are in the reciprocal axes of the conventional cell, and run from Γ up to the wave that doubles the primitive cell. A point with * is interpolated, which is least sure for the lowest branches, and can make a real mode imaginary. At ζ = 0 the longitudinal modes have their shift for that direction.", "Wavevectors q are in the reciprocal axes of the conventional cell.", "The remaining notes are on the crystal's structure and ground state.", "The gap in r²SCAN+rVV10 is typically 20 to 30% too narrow, by our tests."], "values": {"has_imaginary_modes": false, "highest_frequency_cm-1": 531, "optical_frequencies_at_gamma_cm-1": [70, 74, 76, 78, 78, 82, 87, 87, 89, 95, 95, 96, 96, 97, 100, 112, 116, 125, 125, 130, 132, 132, 133, 134, 134, 137, 142, 145, 146, 152, 153, 154, 158, 159, 174, 181, 188, 192, 201, 320, 322, 338, 341, 350, 433, 439, 445, 456, 459, 489, 526], "highest_longitudinal_frequency_at_gamma_cm-1": 531, "frequencies_at_zone_boundary_cm-1": {"q = (1/2, 1/2, 0)": [41, 48, 52, 55, 72, 74, 78, 79, 79, 82, 90, 91, 95, 96, 100, 100, 103, 107, 108, 110, 118, 124, 126, 127, 132, 135, 138, 140, 140, 141, 146, 146, 151, 151, 160, 162, 168, 169, 179, 187, 198, 199, 328, 330, 341, 343, 387, 402, 441, 457, 466, 486, 521, 527], "q = (1, 0, 0)": [46, 51, 54, 58, 62, 68, 80, 81, 82, 83, 87, 89, 89, 94, 95, 98, 108, 109, 119, 121, 121, 125, 125, 128, 129, 134, 135, 135, 140, 140, 140, 149, 153, 155, 159, 162, 167, 167, 170, 193, 198, 212, 318, 322, 340, 342, 345, 437, 442, 448, 453, 504, 524, 527], "q = (0, 0, 1/2)": [49, 49, 54, 54, 72, 72, 78, 78, 90, 90, 92, 92, 92, 92, 96, 96, 108, 108, 117, 117, 119, 119, 121, 121, 135, 135, 138, 138, 142, 142, 147, 147, 148, 148, 154, 154, 171, 171, 189, 189, 200, 200, 318, 318, 345, 345, 413, 413, 448, 448, 468, 468, 510, 510], "q = (1/2, 1/2, 1/2)": [56, 61, 61, 65, 70, 72, 74, 77, 82, 89, 90, 94, 95, 100, 101, 102, 103, 107, 115, 117, 118, 122, 123, 129, 131, 131, 133, 134, 137, 145, 146, 147, 151, 153, 160, 163, 163, 171, 184, 188, 193, 198, 330, 331, 340, 342, 381, 392, 439, 456, 480, 484, 511, 522], "q = (1, 0, 1/2)": [61, 61, 68, 68, 73, 73, 79, 79, 83, 83, 92, 92, 95, 95, 102, 102, 103, 103, 110, 110, 119, 119, 128, 128, 131, 131, 138, 138, 143, 143, 150, 150, 153, 153, 155, 155, 165, 165, 188, 188, 194, 194, 318, 318, 342, 342, 406, 406, 442, 442, 469, 469, 524, 524]}, "dispersion_cm-1": {"(ζ, 0, 0)": {"ζ = 0": [0, 0, 0, 70, 74, 76, 78, 78, 82, 87, 87, 89, 95, 95, 96, 96, 97, 100, 112, 118, 125, 126, 130, 132, 132, 133, 134, 135, 137, 142, 146, 147, 152, 153, 158, 159, 171, 174, 188, 192, 201, 201, 320, 322, 338, 341, 350, 433, 439, 445, 456, 489, 526, 531], "ζ = 1/2*": [29, 29, 53, 64, 66, 73, 74, 77, 83, 84, 87, 90, 90, 93, 94, 96, 101, 107, 119, 120, 124, 126, 126, 127, 130, 134, 135, 136, 139, 142, 147, 148, 151, 155, 158, 160, 164, 173, 181, 192, 200, 207, 319, 322, 339, 342, 347, 439, 440, 442, 455, 496, 525, 530], "ζ = 1": [46, 51, 54, 58, 62, 68, 80, 81, 82, 83, 87, 89, 89, 94, 95, 98, 108, 109, 119, 121, 121, 125, 125, 128, 129, 134, 135, 135, 140, 140, 140, 149, 153, 155, 159, 162, 167, 167, 170, 193, 198, 212, 318, 322, 340, 342, 345, 437, 442, 448, 453, 504, 524, 527]}, "(0, ζ, 0)": {"ζ = 0": [0, 0, 0, 70, 74, 76, 78, 78, 82, 87, 87, 89, 95, 95, 96, 97, 97, 100, 112, 116, 125, 125, 131, 132, 132, 134, 134, 137, 138, 142, 145, 152, 153, 154, 158, 158, 168, 174, 181, 188, 192, 201, 320, 338, 341, 350, 398, 433, 439, 449, 459, 489, 502, 526], "ζ = 1/2*": [33, 39, 62, 65, 67, 73, 74, 79, 81, 81, 90, 91, 93, 95, 99, 104, 104, 105, 112, 115, 116, 125, 127, 129, 130, 133, 136, 137, 140, 141, 147, 148, 153, 156, 158, 161, 163, 173, 174, 187, 197, 201, 328, 330, 338, 345, 383, 415, 436, 462, 466, 488, 513, 529], "ζ = 1": [46, 51, 54, 58, 62, 68, 80, 81, 82, 83, 87, 89, 89, 94, 95, 98, 108, 109, 119, 121, 121, 125, 125, 128, 129, 134, 135, 135, 140, 140, 140, 149, 153, 155, 159, 162, 167, 167, 170, 193, 198, 212, 318, 322, 340, 342, 345, 437, 442, 448, 453, 504, 524, 527]}, "(0, 0, ζ)": {"ζ = 0": [0, 0, 0, 70, 76, 78, 78, 78, 82, 87, 89, 95, 95, 96, 96, 97, 100, 102, 112, 117, 125, 128, 130, 132, 132, 133, 134, 137, 141, 142, 146, 149, 152, 153, 155, 158, 159, 174, 182, 188, 192, 201, 320, 322, 338, 350, 397, 439, 445, 456, 459, 482, 489, 526], "ζ = 1/4*": [28, 28, 49, 67, 71, 73, 74, 82, 84, 85, 88, 91, 94, 94, 98, 103, 106, 108, 112, 113, 120, 126, 126, 127, 133, 135, 136, 137, 141, 141, 146, 150, 150, 152, 155, 157, 167, 169, 182, 193, 195, 201, 319, 320, 340, 348, 401, 432, 450, 451, 454, 479, 499, 521], "ζ = 1/2": [49, 49, 54, 54, 72, 72, 78, 78, 90, 90, 92, 92, 92, 92, 96, 96, 108, 108, 117, 117, 119, 119, 121, 121, 135, 135, 138, 138, 142, 142, 147, 147, 148, 148, 154, 154, 171, 171, 189, 189, 200, 200, 318, 318, 345, 345, 413, 413, 448, 448, 468, 468, 510, 510]}}, "density_of_states": {"bin_width_cm-1": 40, "percent_of_modes": [1, 13, 24, 28, 11, 1, 0, 1, 7, 2, 2, 6, 3, 2]}, "mean_frequency_cm-1": 186, "mean_frequency_by_element_cm-1": {"La": 123, "N": 405, "Se": 123}, "debye_temperature_of_the_mean_frequency_K": 356, "widest_gap_cm-1": 103, "branch_groups": [{"branches": 42, "range_cm-1": [0, 212], "kinetic_energy_percent": {"La": 56, "Se": 43}}, {"branches": 12, "range_cm-1": [315, 531], "kinetic_energy_percent": {"N": 96}}], "zero_point_energy_meV_per_atom": 34.5, "vibrational_free_energy_meV_per_atom": {"50 K": 34, "100 K": 29, "200 K": 9, "298 K": -21, "600 K": -157, "1000 K": -396}, "vibrational_entropy_J_per_K_mol_atoms": {"50 K": 4.3, "100 K": 12.7, "200 K": 25.5, "298 K": 34.3, "600 K": 50.9, "1000 K": 63.4}, "isochoric_heat_capacity_J_per_K_mol_atoms": {"50 K": 8.5, "100 K": 15.7, "200 K": 20.9, "298 K": 22.8, "600 K": 24.3, "1000 K": 24.7}, "isochoric_specific_heat_at_298_K_J_per_g_K": 0.25, "mean_on_site_force_constant_N_per_m": {"La": 151, "N": 143, "Se": 78}, "rms_displacement_along_one_axis_at_298_K_Å": {"La": 0.083, "N": 0.089, "Se": 0.097}, "rms_displacement_along_one_axis_at_0_K_Å": {"La": 0.035, "N": 0.059, "Se": 0.044}, "rms_displacement_by_axis_at_298_K_Å": {"La": {"a": 0.081, "b": 0.079, "c": 0.088}, "N": {"a": 0.088, "b": 0.086, "c": 0.094}, "Se": {"a": 0.091, "b": 0.09, "c": 0.109}}}, "structure": {"cell": {"a": 13.347, "b": 10.342, "c": 6.57, "beta": 89.96}, "sites": [["La", "8f", 0.1255, 0.1816, 0.0295], ["La", "8f", 0.1647, 0.422, 0.5741], ["N", "8f", 0.2058, 0.3745, 0.9164], ["Se", "4e", 0, 0.4031, 0.25], ["Se", "8f", 0.1162, 0.1308, 0.5356]], "relaxed_in": "r²SCAN+rVV10", "starting_structure": "a calculated one from the Materials Project"}, "ground_state": {"method": "r²SCAN+rVV10", "program": "dft", "energy_above_hull_meV_per_atom": 0, "magnetic_order": "none"}, "notes_on_the_results": {"notes": ["The zone's boundary is listed only where a wave doubles the cell. The softest mode there has 75% of its kinetic energy on La and 22% on Se, and moves the atoms mostly along c. La moves furthest."]}, "run_times": {"this_property": ["r²SCAN+rVV10 single point, 125 runs: from 22 s (18 atoms, 64 k-points) to 72 s (36 atoms, 32 k-points) on 16 vCPUs (AMD EPYC), summing to 99 min.", "r²SCAN DFPT permittivity and Born charges with their ground state (18 atoms, 32 k-points, further k-points of its own for the field's response): 44 s on 16 vCPUs (AMD EPYC).", "phonopy, phonon spectrum and thermal properties from given force constants (18 atoms): 4 s on 4 vCPUs (AMD EPYC).", "phonopy, phonon density of states from given force constants (18 atoms): 3 s on 4 vCPUs (AMD EPYC).", "phonopy, phonon dispersion from given force constants (18 atoms): 2 s on 4 vCPUs (AMD EPYC).", "Together these used 27 vCPU-hours."]}}